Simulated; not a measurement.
{"material": "amorphous Ge₄₄Ga₂₀Se₃₆", "nominal_atomic_percent": {"Ga": 20.0, "Ge": 44.0, "Se": 36.0}, "how_its_cells_were_made": "A learned potential (a NEP) cooled 6 melts of about 100 atoms (starting temperature 1200 K) at 0.7 K/ps, under 0.3 GPa, and another, PET-MAD, annealed them. VASP, in r²SCAN+rVV10 without spin, then relaxed each glass's atoms and volume at 0 K. The melts were cooled under a load, which was chosen to bring six trial glasses near their measured densities. So fast a quench leaves more disorder than a real glass has, and the composition may really crystallise or unmix.", "cell": "Number 3 of 6. One cell's values scatter about the glass's.", "atoms_in_the_cell": {"Ga": 20, "Ge": 44, "Se": 36}, "structure": {"method": "A learned potential's quench, last relaxed in r²SCAN+rVV10 by our DFT code.", "cubic_cell_side_angstrom": 13.501, "positions_angstrom": {"Ga": [[8.2, 6.23, 10.47], [13.48, 4.5, 12.75], [11.71, 7.71, 9.68], [4.64, 11.34, 6.15], [4.5, 4.25, 3.97], [4.83, 10.12, 12.06], [7.92, 2.72, 11.3], [1.27, 5.73, 8.77], [10.08, 9.08, 12.94], [3.66, 2.7, 0.14], [6.19, 13.36, 0.68], [4.22, 0.28, 3.4], [0.39, 8.63, 13.16], [8.11, 12.01, 9.92], [1.64, 9.71, 4.27], [7.93, 6.57, 4.24], [13.16, 4.45, 5.5], [11.51, 11.42, 8.77], [1.57, 5.91, 2.67], [10.47, 8.71, 6.09]], "Ge": [[13.08, 13.09, 2.74], [4.66, 4.43, 1.54], [7.94, 12.34, 4.08], [5.52, 11.92, 4.02], [11.45, 2.59, 4.93], [0.04, 1.65, 8.4], [11.6, 3.71, 11.41], [0.64, 0.99, 12.11], [11.55, 10.8, 5.33], [10.55, 5.59, 10.12], [6.01, 9.93, 2.72], [12.63, 7.56, 1.41], [2.58, 13.44, 10.99], [6.03, 8.94, 8.76], [11.44, 6.36, 5.81], [1.9, 9.65, 9.8], [8.51, 3.78, 7.36], [1.33, 10.74, 0.26], [10.03, 0.96, 0.9], [7.93, 0.6, 2.28], [3.62, 8.58, 8.26], [9.02, 2.38, 5.37], [7.62, 2.87, 3.32], [12.36, 0.86, 6.37], [11.09, 12.55, 13.06], [2.01, 7.8, 11.53], [8.55, 0.06, 6.15], [12.28, 1.52, 10.52], [6.88, 10.04, 10.74], [2.72, 11.15, 11.71], [4.24, 1.69, 11.45], [7.14, 4.52, 1.24], [5.32, 1.75, 7.65], [1.77, 13.38, 8.68], [10.71, 12.62, 6.76], [0.51, 13.17, 5.05], [13.48, 12.77, 0.27], [0.49, 11.24, 8.46], [4.81, 7.67, 3.07], [8.58, 10.02, 3.15], [0.4, 10.9, 5.96], [6.18, 4.81, 7.8], [7.27, 0.25, 8.32], [3.67, 13.39, 7.12]], "Se": [[2.54, 0.94, 5.12], [7.48, 7.02, 8.25], [1.22, 2.67, 0.31], [9.75, 3.09, 13.03], [4.38, 7.75, 11.85], [5.88, 5.71, 5.39], [1.94, 4.21, 4.23], [13.48, 7.59, 8.08], [3.34, 6.49, 1.14], [10.41, 12.74, 10.63], [8.13, 8.71, 5.33], [12.11, 9.28, 11.57], [10.73, 4.77, 7.8], [11.61, 11.21, 2.95], [9.99, 5.42, 4.09], [4.1, 2.89, 9.47], [3.69, 9.1, 5.81], [1.69, 5.37, 11.17], [0.23, 7.73, 3.68], [2.66, 10.72, 2.33], [6.61, 10.84, 7.45], [6.53, 0.65, 11.78], [9.27, 11.21, 0.17], [7.99, 8.21, 11.95], [1.05, 3.69, 7.47], [12.98, 5.2, 1.57], [6.61, 4.68, 11.38], [10.31, 7.58, 1.27], [8.92, 2.08, 9.15], [5.53, 2.11, 4.45], [6.14, 10.89, 0.49], [11.82, 1.74, 2.54], [3.53, 6.24, 8.16], [3.77, 0.38, 1.04], [7.05, 6.92, 2.0], [10.2, 9.31, 8.56]]}}, "density": {"method": "The volume that VASP's r²SCAN+rVV10 gave after the learned potential's quench.", "known_error": "It was about 4% under the measured density in 32 chalcogenide glasses and films.", "g_per_cm3": 5.02}, "thermal_conductivity": {"method": "Calculated by the harmonic theory of Allen and Feldman, in r²SCAN+rVV10 without spin, by our plane-wave PAW DFT code. That relaxed the cell's atoms again at its volume, to 0.003 eV/Å, and found its force constants by perturbation theory, at 420 eV and Γ. They were interpolated to 4×4×4 wavevectors, with the long-ranged forces of the Born charges. A mode's diffusivity sums its couplings to the others by the heat flux, and we gave that sum's delta function a Gaussian's standard deviation of 0.52 meV, which is four spacings of the lower half of the modes. The modes have Bose–Einstein statistics, and the structure is frozen at every temperature. Anharmonicity, the long free paths of sound waves, any electrons' heat and a film's interfaces are left out.", "known_error": "It usually reads low, and it failed its check on changes. For about 35 chalcogenide glasses and films at room temperature, it gave a median of about 0.75 of the measured value, and 0.6 to 1.15 for eight in ten. Most bulk selenides read about 0.7, as did Ge₂Sb₂Te₅, the best-measured film, while one laboratory's films and two Te-rich glasses mostly read high. It followed the changes among bulk Ge–Ga–Se glasses, but among like tellurides it did worse than assuming none. Other temperatures are unchecked, and many such glasses soften or crystallise below 600 K.", "at_300_k_w_per_m_k": 0.279, "along_x_y_and_z_at_300_k_w_per_m_k": [0.274, 0.281, 0.283], "by_temperature_w_per_m_k": {"100 K": 0.236, "150 K": 0.261, "200 K": 0.271, "250 K": 0.276, "300 K": 0.279, "400 K": 0.282, "500 K": 0.284, "600 K": 0.285}}, "dielectric_response": {"method": "Perturbation theory in r²SCAN+rVV10 by our DFT code, on one shifted k-point, with the ions' part from the harmonic modes at Γ. One soft mode can dominate that part in a cell.", "known_error": "These weren't checked against measurements, and defect levels in a quenched cell's gap can inflate them. In 99 chalcogenide cells the electronic constant was a median 6% above that of a method in VASP, and the static one 9%. In this cell, the program warned that the k-points may be too few for this response.", "electronic_dielectric_constant": 15.7, "static_dielectric_constant": 21.9, "mean_born_charges_e": {"Ga": 2.36, "Ge": 0.72, "Se": -2.19}}, "run_times": ["r²SCAN+rVV10 relaxation, perturbation theory with a field and Allen–Feldman sums in our DFT code (100 atoms): 2,800 s on 16 vCPUs (AMD EPYC)."]}